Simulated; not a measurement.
{"formula": "AgCuIn2Se4", "space_group": "I-4", "property": "band gap under pressure", "method": {"name": "r²SCAN+rVV10, from cells of slightly less and more volume with the shape and atoms relaxed, at 0 K", "program": "dft", "known_error": "In our tests of r²SCAN on nine mostly stiff crystals without moments, the gap's dE/d ln V was on average 1.0 eV from the measured one and its dE/dP 7 meV per GPa, though a soft crystal's error per GPa can be many times that."}, "notes": ["The remaining notes are on the crystal's structure and ground state.", "r²SCAN+rVV10 puts Cu's and Ag's filled d levels too high, so such a compound's gap is typically 0.6 to 1.1 eV too narrow, and can close."], "values": {"gap_slope_with_pressure_meV_per_GPa": 36.1, "gap_slope_with_log_volume_eV": -2.14, "least_direct_gap_slope_with_log_volume_eV": -2.14, "hydrostatic_bulk_modulus_GPa": 59.4}, "structure": {"cell": {"a": 5.914, "c": 11.824}, "sites": [["Ag", "2a", 0, 0, 0], ["Cu", "2c", 0, 0.5, 0.25], ["In", "2b", 0, 0, 0.5], ["In", "2d", 0, 0.5, 0.75], ["Se", "8g", 0.234, 0.2628, 0.3678]], "relaxed_in": "r²SCAN+rVV10", "starting_structure": "a calculated one from the Materials Project"}, "ground_state": {"method": "r²SCAN+rVV10", "program": "dft", "energy_above_hull_meV_per_atom": 4, "band_gap_eV": 0.11, "magnetic_order": "none"}, "notes_on_the_results": {"notes": ["With 1% less and more volume (steps of 0.01 in ln V), and the shape and atoms relaxed, the pressure changes by +0.61 and −0.58 GPa, which is a bulk modulus of 59.4 GPa. Each 1% of volume changes a by 0.35% and c by 0.29%.", "The r²SCAN+rVV10 gap changes by +22 meV when squeezed and by −21 meV when stretched, so dE/d ln V is −2.14 eV and dE/dP is 36.1 meV per GPa.", "The gap stays direct, so the least direct gap has nearly the same slope."]}, "run_times": {"this_property": ["r²SCAN+rVV10 relaxation in a fixed cell, 5 runs (8 atoms, 200 k-points): from 12 s (1 step) to 70 s (3 steps) on 16 vCPUs (AMD EPYC), summing to 2.8 min.", "r²SCAN+rVV10 single point with band energies, 3 runs (8 atoms): from 12 s (128 k-points, bands at 97 k-points) to 34 s (200 k-points, bands at 162 k-points) on 16 vCPUs (AMD EPYC), summing to 64 s.", "Together these used 61 vCPU-minutes."]}}